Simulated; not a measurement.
{"formula": "CaZn2P2", "space_group": "P-3m1", "property": "the band gap as a Kohn–Sham gap plus an explicit derivative discontinuity", "method": {"name": "the GLLB-SC potential, starting from the crystal as relaxed in r²SCAN", "program": "GPAW 26.7.0", "run_in": "GLLB-SC", "in_general": "Kuisma and colleagues' potential (2010) models exact exchange, and jumps when an electron is added. It runs self-consistently on the ground state's structure, in any antiferromagnetic order, without spin–orbit coupling. Against measured gaps (Tran and Blaha's list, 2017), at measured cells, ours err by 0.35 eV without bias for 29 common s–p semiconductors. They average 0.8 eV too high for 19 wide-gap insulators, and 0.9 too low for four copper(I) compounds. GPAW gives the levels and the discontinuity, and our own scripts find the band edges. Any check in JDFTx uses pseudopotentials from an atomic solver of our own, since it can't read GPAW's files."}, "values": {"band_gap_in_GLLB-SC_in_eV": 1.63, "excess_of_the_least_direct_gap_over_the_band_gap_in_GLLB-SC_in_eV": 0}, "structure": {"cell": {"a": 4.013, "c": 6.812}, "sites": [["Ca", "1a", 0, 0, 0], ["Zn", "2d", "1/3", "2/3", 0.3668], ["P", "2d", "1/3", "2/3", 0.7367]], "relaxed_in": "r²SCAN", "starting_structure": "a measured one from the Crystallography Open Database"}, "notes_on_the_results": {"notes": ["Band gap in GLLB-SC, by GPAW, on the structure that r²SCAN gave: 1.63 eV, direct, at Γ.", "The Kohn–Sham levels lie 1.16 eV apart, and the derivative discontinuity raises the empty ones by 0.48 eV.", "Band gap in r²SCAN itself, by our DFT code in the ground state: 1.12 eV, indirect, from Γ to M."]}, "run_times": {"this_calculation": ["GPAW, GLLB-SC ground state and band-edge search (5 atoms, 144 k-points): 56 s on 16 vCPUs (Intel Xeon)."]}}